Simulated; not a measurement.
{"formula": "RbVBP2O8(OH)", "space_group": "P2_1/c", "property": "orbital make-up of the electronic states", "method": {"name": "r²SCAN+U (U = 1 eV on V), with Löwdin's projections of the states", "program": "our DFT code", "known_error": "In our tests on eleven compounds of Cr to Ni, VASP's U, which acts on other orbitals than our DFT code's, gave the d states 1 to 9 points more of the valence edge, in one made the lowest empty state another band's, and moved the d states' centre up by up to 0.4 eV and the anion's p down by up to 0.6 in the five where those were compared, while another choice of orbitals often changes a share by 10 to 60% of itself."}, "notes": ["Our DFT code projects the states on free atoms' orbitals, made orthogonal by Löwdin's method, and our own script averages over energy, so counts and shares are approximate.", "A shell's centre is the mean energy of the middle 80% of its filled states, over all its element's atoms, and its marks are the means around their 10% and 90% points. Its count includes its share of the bonds, so a formally empty shell has one too.", "Energies are from the valence-band top, and states are counted down to −12 eV, or −17 for Rb 4p. A shell may have gaps between its marks, so its centre is a mean and needn't be a level. Weight in a distant band can pull a mark far out, and the centre too.", "The U lowers the filled states of the shell that it acts on and raises the empty ones, so these figures depend on its size.", "The shares of the highest filled and the lowest empty state are means over any states that are degenerate with them. Those within 0.3 eV can differ, since a flatter band nearby can outweigh that state.", "The rest of the states lies in shells that aren't named, such as most elements' outer s, or in no orbital, as between the atoms. Most metals' empty p shells aren't projected on, so their neighbours' counts and shares take in part of that weight.", "These states are calculated without spin–orbit coupling, which would split Rb 4p.", "The remaining notes are on the crystal's structure and ground state.", "In our tests on oxides, the gap in r²SCAN with a U missed measured ones by 0.5 eV on average, and was about as often too wide as too narrow.", "r²SCAN+U can choose the wrong magnetic order, or give one to a crystal that really has none."], "caution": "Some of these results are doubtful; see the notes after them.", "structure": {"cell": {"a": 9.43, "b": 8.344, "c": 9.708, "beta": 101.94}, "sites": [["Rb", "4e", 0.1886, 0.0999, 0.0644], ["V", "4e", 0.2096, 0.6511, 0.9382], ["H", "4e", 0.4016, 0.0807, 0.5082], ["B", "4e", 0.3341, 0.061, 0.6965], ["P", "4e", 0.0747, 0.5615, 0.2101], ["P", "4e", 0.4211, 0.7414, 0.721], ["O", "4e", 0.0741, 0.5148, 0.808], ["O", "4e", 0.0894, 0.6643, 0.0829], ["O", "4e", 0.1035, 0.6533, 0.3485], ["O", "4e", 0.1896, 0.0789, 0.7257], ["O", "4e", 0.315, 0.0527, 0.5409], ["O", "4e", 0.3513, 0.6314, 0.8128], ["O", "4e", 0.3595, 0.7162, 0.5653], ["O", "4e", 0.4128, 0.2071, 0.7488], ["O", "4e", 0.4112, 0.5806, 0.2649]], "relaxed_in": "r²SCAN+U (U = 1 eV on V)", "starting_structure": "a measured one from the Crystallography Open Database"}, "values": {"filled_shells": {"Rb 4p": {"electrons_per_atom": 6.0, "centre_eV": -10.02, "lower_mark_eV": -10.3, "upper_mark_eV": -9.8}, "V 3d": {"electrons_per_atom": 3.0, "centre_eV": -2.27, "lower_mark_eV": -7.0, "upper_mark_eV": -0.1}, "H 1s": {"electrons_per_atom": 0.3, "centre_eV": -8.6, "lower_mark_eV": -10.0, "upper_mark_eV": -5.2}, "B 2p": {"electrons_per_atom": 1.1, "centre_eV": -8.41, "lower_mark_eV": -10.6, "upper_mark_eV": -5.3}, "P 3p": {"electrons_per_atom": 1.1, "centre_eV": -6.96, "lower_mark_eV": -9.3, "upper_mark_eV": -4.2}, "O 2p": {"electrons_per_atom": 5.0, "centre_eV": -4.75, "lower_mark_eV": -8.7, "upper_mark_eV": -2.4}}, "shares_within_0.3_eV_of_the_valence_band_top_percent": {"V 3d": 75, "O 2p": 22, "P 3p": 1, "the rest": 2}, "shares_within_0.3_eV_of_the_conduction_band_bottom_percent": {"V 3d": 85, "O 2p": 11, "P 3p": 1, "the rest": 2}, "shares_of_the_highest_filled_state_percent": {"V 3d": 72, "O 2p": 26, "the rest": 2}, "shares_of_the_lowest_empty_state_percent": {"V 3d": 88, "O 2p": 8, "P 3p": 2, "the rest": 2}, "other_spins_edge_below_the_valence_band_top_eV": 1.9, "other_spins_edge_above_the_conduction_band_bottom_eV": 1.29, "top_and_bottom_have_opposite_spins": false}, "ground_state": {"method": "r²SCAN+U", "program": "our DFT code", "energy_above_hull_meV_per_atom": 0, "magnetic_order": "ferromagnetic", "kind_of_order_is_decided_in_this_method": false}, "notes_on_the_results": {"notes": ["What a shell has below the lowest energy that is counted, as in the 2s bands of N, O and F, is left out, so its count can be short. That limit may run through a band here, so the marks and centres of H 1s and B 2p may depend on it.", "The highest energy at which Rb 4p holds most of the states is −9.73 eV, and the next band begins 0.25 eV above that.", "The remaining notes are on the crystal's structure and ground state.", "The magnetic order is undecided, since the lowest states are too close to rank with confidence.", "The electrons with a U may settle in several states, and this is the lowest that a search found in this cell."]}, "run_times": {"this_property": ["Our DFT code, r²SCAN+U single point with density of states (60 atoms, 3×3×3 k-mesh, 252-point k-mesh for the density of states, spin-polarised): 5.7 min on 16 vCPUs (AMD EPYC)."]}}